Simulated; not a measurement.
{"formula": "Mg2CdZnSe4", "space_group": "I-42m", "property": "band gap under pressure", "method": {"name": "r²SCAN+rVV10, from cells of slightly less and more volume with the shape and atoms relaxed, at 0 K", "program": "dft", "known_error": "In our tests of r²SCAN on nine mostly stiff crystals without moments, the gap's dE/d ln V was on average 1.0 eV from the measured one and its dE/dP 7 meV per GPa, though a soft crystal's error per GPa can be many times that."}, "notes": ["The remaining notes are on the crystal's structure and ground state.", "The gap in r²SCAN+rVV10 is typically 20 to 30% too narrow, by our tests."], "structure": {"cell": {"a": 5.917, "c": 11.71}, "sites": [["Mg", "4d", 0, 0.5, 0.25], ["Cd", "2a", 0, 0, 0], ["Zn", "2b", 0, 0, 0.5], ["Se", "8i", 0.2359, 0.2359, 0.3755]], "relaxed_in": "r²SCAN+rVV10", "starting_structure": "a calculated one from the Alexandria database"}, "values": {"gap_slope_with_pressure_meV_per_GPa": 66.0, "gap_slope_with_log_volume_eV": -3.65, "least_direct_gap_slope_with_log_volume_eV": -3.65, "hydrostatic_bulk_modulus_GPa": 55.3}, "ground_state": {"method": "r²SCAN+rVV10", "program": "dft", "energy_above_hull_meV_per_atom": 20, "band_gap_eV": 2.23, "magnetic_order": "none"}, "notes_on_the_results": {"notes": ["With 2% less and more volume (steps of 0.02 in ln V), and the shape and atoms relaxed, the pressure changes by +1.15 and −1.06 GPa, which is a bulk modulus of 55.3 GPa. Each 1% of volume changes a by 0.32% and c by 0.36%.", "The r²SCAN+rVV10 gap changes by +73 meV when squeezed and by −73 meV when stretched, so dE/d ln V is −3.65 eV and dE/dP is 66.0 meV per GPa.", "The gap stays direct, so the least direct gap has nearly the same slope."]}, "run_times": {"this_property": ["r²SCAN+rVV10 relaxation in a fixed cell, 5 runs (8 atoms, 200 k-points): from 9 s (1 step) to 42 s (3 steps) on 16 vCPUs (AMD EPYC), summing to 99 s.", "r²SCAN+rVV10 single point with band energies, 3 runs (8 atoms, 75 k-points, bands at 37 k-points): 13 to 17 s each on 4 vCPUs (AMD EPYC), summing to 44 s.", "Together these used 29 vCPU-minutes."]}}